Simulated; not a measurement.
{"formula": "ZrGeAs", "space_group": "Pnma", "property": "optical response and colour of a metal", "method": {"name": "r²SCAN", "program": "dft", "known_error": "In our tests on 21 metals, its reflectance near 633 nm missed the measured one by 4 percentage points in the median, but by 19 to 28 in copper, TiN and AuAl₂, and in an earlier test by 38 in VN."}, "notes": ["The spectrum is that of independent particles, without local fields or spin–orbit coupling. The free electrons' damping isn't calculated, but taken as 0.1 eV. The transitions between bands are smeared by 0.1 eV, and their lifetimes, which would smooth peaks and dips, are left out.", "A reflectance is a flat surface's at normal incidence, and the colour is that of its mirror reflection in daylight. They and ε are means over polarisations. The film is free-standing and has that mean ε, and the sunlight is AM1.5G. The sphere is far smaller than the wavelength, and a value for a range is a mean over photon energy. The dip is the lowest clear local minimum from 390 to 750 nm, and its place is only rough.", "The lowest plasmon is taken as the first energy at which ε₁ rises through zero with an ε₂ under 2, or under 5 if that zero is sharp. The strongest peak of energy loss can lie far higher. Over 8 eV ε₁ often grazes zero, so the plasmon can be many eV wide, and another zero could have counted. Its energy hasn't been tested against measurement."], "caution": "The crystal's structure or ground state is in some doubt; see the notes after the results.", "structure": {"cell": {"a": 6.654, "b": 3.647, "c": 9.394}, "sites": [["Zr", "4c", 0.2225, 0.25, 0.1608], ["Ge", "4c", 0.1216, 0.25, 0.4563], ["As", "4c", 0.1076, 0.25, 0.851]], "relaxed_in": "r²SCAN", "starting_structure": "a calculated one from the Materials Project"}, "values": {"unscreened_plasma_energy_of_free_electrons_eV": 3.48, "least_unscreened_plasma_energy_over_polarisations_eV": 2.32, "polarisation_of_plasmon_and_onset": "along a", "lowest_plasmon_eV": 18.26, "interband_onset_eV": null, "reflectance_percent": {"450 nm": 52, "550 nm": 47, "633 nm": 44, "650 nm": 44}, "permittivity_at_633_nm": {"ε1": 15, "ε2": 14}, "dip_in_reflectance": {"wavelength_nm": 670, "reflectance_percent": 44}, "interband_ε2": {"0.5 eV": 28, "0.75 eV": 25, "1 eV": 18, "1.25 eV": 16, "1.5 eV": 14, "2 eV": 14, "3 eV": 23, "5 eV": 16}, "colour_CIELAB": {"L*": 74, "a*": -1, "b*": -5, "C*": 5}, "sunlight_absorbed_by_an_opaque_piece_percent": 51, "daylight_through_a_10_nm_film_percent": 23, "width_of_hyperbolic_range_eV": 0.0, "absorption_of_a_small_sphere_in_water_um2_per_um3": {"400 to 700 nm": 7.9, "700 to 1350 nm": 5.1}, "mean_interband_ε2_from_800_to_2500_nm": 20}, "ground_state": {"method": "r²SCAN", "program": "dft", "energy_above_hull_meV_per_atom": 116, "magnetic_order": "none"}, "notes_on_the_results": {"notes": ["The free electrons' plasma energy is 3.48 eV (4.0 along a, 3.9 along b and 2.3 along c). The plasmon is given for light polarised along a, where the crystal conducts best. That polarisation's ε₁ first rises through zero at 1.13 eV, but with an ε₂ of 17 that is too damped to count as a plasmon. The lowest zero that is sharp, or has little loss, is the plasmon at 18.26 eV.", "Up to 8 eV, the mean ε₂ of the transitions between bands has a local peak of 24 at 2.8 eV. For light polarised along a, the ε₂ of the transitions between bands is already over 1 at 0.3 eV, the lowest energy that is looked at, so no onset is given. A clear window, in which it stays under 1 just above the plasmon, is looked for only where the plasmon lies under 5 eV.", "At 633 nm, depending on the polarisation, it reflects 45% along a, 41% along b and 46% along c, a contrast of 5 points.", "The absorption of a small sphere of it in water has no strong, clear peak between 0.5 and 5 eV, but rises to 34 μm² per μm³ by 5 eV. The sphere's plasmon needs ε₁ near −3.5 and a small ε₂.", "From 3.83 eV to 4.74 eV, ε₁ is negative for one polarisation and positive for another, and that is the widest of several such stretches. But to count as hyperbolic it has to be larger in size than ε₂ in both, and no such range is 0.05 eV wide. Within that stretch it comes nearest at 4.00 eV, where ε is −1.8 + 19i along a, 0.64 + 22i along b and 1.6 + 17i along c.", "The remaining notes are on the crystal's structure and ground state.", "Another structure of this formula, one built by analogy with a form of ZrGeSb, in space group P4/nmm, lies 42 meV per atom below the crystal."]}, "run_times": {"this_property": ["r²SCAN single point with independent-particle optics (12 atoms, 270 k-points, 135-point k-mesh for the optics, 171 bands, k·p interpolation between the k-points): 3.0 min on 4 vCPUs (Intel Xeon)."]}}